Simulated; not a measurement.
{"formula": "Ce2Pd9Sb3", "space_group": "Cmcm", "property": "a calculation that gave no result", "of": {"calculation": "Bader's analysis"}, "method": {"name": "Bader's analysis, for the crystal as relaxed in r²SCAN", "program": "dft"}, "notes": ["The remaining notes are on the crystal's structure and ground state.", "r²SCAN leaves the 4f electron of trivalent Ce at the Fermi level, which can make an insulator a metal. A partly filled 4f shell has several states in r²SCAN, and a calculation can end in one that is up to 0.1 eV per atom above the lowest.", "r²SCAN can give a metal moments that are too large, or that the real one lacks, and can choose the wrong order."], "caution": "The crystal's structure or ground state is in some doubt; see the notes after the results.", "structure": {"cell": {"a": 13.893, "b": 8.086, "c": 9.356}, "sites": [["Ce", "8g", 0.1548, 0.1729, 0.25], ["Pd", "4c", 0, 0.8526, 0.25], ["Pd", "8f", 0, 0.3326, 0.0291], ["Pd", "8g", 0.0974, 0.5393, 0.25], ["Pd", "16h", 0.1709, 0.1729, 0.5865], ["Sb", "4a", 0, 0, 0], ["Sb", "8e", 0.3222, 0, 0]], "relaxed_in": "r²SCAN", "starting_structure": "a measured one from the Crystallography Open Database"}, "ground_state": {"method": "r²SCAN", "program": "dft", "energy_above_hull_meV_per_atom": 0, "magnetic_order": "ferrimagnetic", "kind_of_order_is_decided_in_this_method": false}, "notes_on_the_results": {"notes": ["The DFT code has no result, since this run didn't finish.", "The remaining notes are on the crystal's structure and ground state.", "The magnetic order is undecided, since the lowest states are too close to rank with confidence. Its opposed Ce moments are equal, as in an antiferromagnet, and it counts as ferrimagnetic only because the cell that was calculated lacks the symmetry that relates their sites in the structure that is given.", "A distortion to a lower symmetry shifts atoms by up to 0.01 Å, which is averaged out in the structure that is given."]}, "run_times": {"this_calculation": ["r²SCAN single point with Bader charges, with its SCF unconverged (56 atoms, 108 k-points, spin-polarised): 4.1 h on 32 vCPUs (Intel Xeon).", "r²SCAN single point with Bader charges, out of memory (56 atoms, 108 k-points, spin-polarised): 2 s on 32 vCPUs (Intel Xeon).", "r²SCAN single point with Bader charges, unfinished (56 atoms, 108 k-points, spin-polarised): 5.0 h on 32 vCPUs (Intel Xeon).", "Together these used 292 vCPU-hours."]}}